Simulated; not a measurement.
{"formula": "CaPdAg4", "space_group": "F-43m", "property": "optical response and colour of a metal", "method": {"name": "r²SCAN", "program": "dft", "known_error": "In our tests on 21 metals, its reflectance near 633 nm missed the measured one by 4 percentage points in the median, but by 19 to 28 in copper, TiN and AuAl₂, and in an earlier test by 38 in VN."}, "notes": ["The spectrum is that of independent particles, without local fields or spin–orbit coupling. The free electrons' damping isn't calculated, but taken as 0.1 eV. The transitions between bands are smeared by 0.1 eV, and their lifetimes, which would smooth peaks and dips, are left out.", "A reflectance is a flat surface's at normal incidence, and the colour is that of its mirror reflection in daylight. They and ε are means over polarisations. The film is free-standing and has that mean ε, and the sunlight is AM1.5G. The sphere is far smaller than the wavelength, and a value for a range is a mean over photon energy. The dip is the lowest clear local minimum from 390 to 750 nm, and its place is only rough.", "r²SCAN puts the filled d bands of Ag too high, so any transitions from them begin too low, in a true metal by some tenths of an eV.", "The lowest plasmon is taken as the first energy at which ε₁ rises through zero with an ε₂ under 2, or under 5 if that zero is sharp. The strongest peak of energy loss can lie far higher."], "structure": {"cell": {"a": 7.722}, "sites": [["Ca", "4a", 0, 0, 0], ["Pd", "4c", 0.25, 0.25, 0.25], ["Ag", "16e", 0.6246, 0.6246, 0.6246]], "relaxed_in": "r²SCAN", "starting_structure": "a calculated one from the Alexandria database"}, "values": {"unscreened_plasma_energy_of_free_electrons_eV": 5.35, "lowest_plasmon_eV": 6.56, "interband_onset_eV": 0.43, "reflectance_percent": {"450 nm": 47, "550 nm": 61, "633 nm": 66, "650 nm": 68}, "permittivity_at_633_nm": {"ε1": -9.1, "ε2": 9.6}, "dip_in_reflectance": {"wavelength_nm": 450, "reflectance_percent": 47}, "interband_ε2": {"0.5 eV": 3.6, "0.75 eV": 59, "1 eV": 75, "1.25 eV": 24, "1.5 eV": 13, "2 eV": 9.2, "3 eV": 7.8, "5 eV": 5.4}, "plasmonic_quality_−ε1/ε2_at_633_nm": 0.95, "colour_CIELAB": {"L*": 82, "a*": 0, "b*": 12, "C*": 12}, "sunlight_absorbed_by_an_opaque_piece_percent": 30, "daylight_through_a_10_nm_film_percent": 41, "absorption_of_a_small_sphere_in_water_um2_per_um3": {"400 to 700 nm": 30, "700 to 1350 nm": 3.4}, "mean_interband_ε2_from_800_to_2500_nm": 41}, "ground_state": {"method": "r²SCAN", "program": "dft", "energy_above_hull_meV_per_atom": 73, "magnetic_order": "none"}, "notes_on_the_results": {"notes": ["The mean ε₁ first rises through zero at 0.62 eV, but with an ε₂ of 30 that is too damped to count as a plasmon. The lowest zero that is sharp, or has little loss, is the plasmon at 6.56 eV.", "Up to 8 eV, the mean ε₂ of the transitions between bands has local peaks of 101 at 0.9 eV and 5.4 at 4.6 eV. It first reaches 1 at 0.43 eV. A clear window, in which it stays under 1 just above the plasmon, is looked for only where the plasmon lies under 5 eV.", "Between 0.5 and 5 eV, a small sphere of it in water absorbs with its most prominent peak at 3.52 eV, where its cross-section for each volume is 88 μm² per μm³ and ε is −2.6 + 4.1i. The sphere's plasmon needs ε₁ near −3.5 and a small ε₂."]}, "run_times": {"this_property": ["r²SCAN single point with independent-particle optics (6 atoms, 8×8×8 k-mesh, 97 bands, k·p interpolation between the k-points): 40 s on 4 vCPUs (AMD EPYC)."]}}